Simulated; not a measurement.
{"formula": "MgCo2(PO4)2F2", "space_group": "P-1", "property": "electric field gradients and quadrupole couplings", "method": {"name": "r²SCAN+U (U = 2.3 eV on Co)", "program": "dft", "known_error": "In our tests on 74 crystals, none a known magnet or with a U, 83 quadrupole couplings lay typically 10% from the measured ones, but small ones can be far off, and in four salts with nearly degenerate d orbitals Fe's Mössbauer splittings were mostly 1.6 to 3 times too large."}, "notes": ["The gradients are for atoms at rest. Vzz is the tensor's principal value of largest size. A coupling is the size of eQVzz/h, for the isotope's tabulated quadrupole moment Q (Stone, IAEA, INDC(NDS)-0833, 2021). A site's number counts its element's sites in the structure's order.", "The gradients are those of the magnetic state, whose order, uneven filling of the orbitals or slight distortion can give a site a gradient or an asymmetry that the structure's symmetry forbids. Where it makes a site's atoms differ, the largest is given. An NQR line leaves out the hyperfine field of that order, which would split it.", "The remaining notes are on the crystal's structure and ground state.", "In our tests on oxides, the gap in r²SCAN with a U missed measured ones by 0.5 eV on average, and was about as often too wide as too narrow.", "r²SCAN+U can choose the wrong magnetic order, or give one to a crystal that really has none."], "caution": "Some of these results are doubtful; see the notes after them.", "structure": {"cell": {"a": 5.094, "b": 5.324, "c": 7.232, "alpha": 110.72, "beta": 108.3, "gamma": 92.15}, "sites": [["Mg", "1a", 0, 0, 0], ["Co", "1c", 0, 0.5, 0], ["Co", "1f", 0.5, 0, 0.5], ["P", "2i", 0.384, 0.5895, 0.7406], ["O", "2i", 0.1777, 0.6695, 0.8643], ["O", "2i", 0.3138, 0.3112, 0.0918], ["O", "2i", 0.3326, 0.2782, 0.6393], ["O", "2i", 0.3361, 0.7322, 0.5897], ["F", "2i", 0.1468, 0.8692, 0.2336]], "relaxed_in": "r²SCAN+U (U = 2.3 eV on Co)", "starting_structure": "a calculated one from the Materials Project"}, "values": {"sites": {"Mg": {"Vzz_1e21_V_per_m2": -0.92, "asymmetry": 0.82, "isotope": "25Mg", "quadrupole_coupling_size_MHz": 4.42, "highest_NQR_line_MHz": 1.2}, "Co1": {"Vzz_1e21_V_per_m2": 17.0, "asymmetry": 0.93, "Vzz_axis": "at 37° to its shortest bond (to O)", "isotope": "59Co", "quadrupole_coupling_size_MHz": 173, "highest_NQR_line_MHz": 33.6}, "Co2": {"Vzz_1e21_V_per_m2": 11.1, "asymmetry": 0.74, "Vzz_axis": "towards a neighbouring O", "isotope": "59Co", "quadrupole_coupling_size_MHz": 113, "highest_NQR_line_MHz": 22.8}, "P": {"Vzz_1e21_V_per_m2": -2.84, "asymmetry": 0.47}, "O1": {"Vzz_1e21_V_per_m2": 9.5, "asymmetry": 0.46, "isotope": "17O", "quadrupole_coupling_size_MHz": 5.88, "highest_NQR_line_MHz": 1.7}, "O2": {"Vzz_1e21_V_per_m2": 9.32, "asymmetry": 0.42, "isotope": "17O", "quadrupole_coupling_size_MHz": 5.77, "highest_NQR_line_MHz": 1.68}, "O3": {"Vzz_1e21_V_per_m2": 9.51, "asymmetry": 0.12, "isotope": "17O", "quadrupole_coupling_size_MHz": 5.89, "highest_NQR_line_MHz": 1.76}, "O4": {"Vzz_1e21_V_per_m2": 9.85, "asymmetry": 0.09, "isotope": "17O", "quadrupole_coupling_size_MHz": 6.1, "highest_NQR_line_MHz": 1.83}, "F": {"Vzz_1e21_V_per_m2": 8.42, "asymmetry": 0.83}}}, "ground_state": {"method": "r²SCAN+U", "program": "dft", "energy_above_hull_meV_per_atom": 77, "magnetic_order": "antiferromagnetic", "kind_of_order_is_decided_in_this_method": false}, "notes_on_the_results": {"notes": ["By Löwdin's projections, Co1's d orbitals hold 6.83 electrons, and dxy + dx²−y² − (dxz + dyz)/2 − dz² is +0.64, with z along the axis of Vzz; Co2's d orbitals hold 6.77 electrons, and dxy + dx²−y² − (dxz + dyz)/2 − dz² is +0.65, with z along the axis of Vzz. These counts move charge from anions to cations, so they compare only between sites with like neighbours, and to about 0.03 electron. A positive imbalance makes Vzz more positive, but uneven p orbitals, which aren't counted, often outweigh it.", "Where the asymmetry is near 1, Vzz's sign and axis say little.", "The remaining notes are on the crystal's structure and ground state.", "Learned potentials relaxed some other structures of this formula and put them higher, and DFT didn't calculate them, so one may still be lower.", "The electrons with a U may settle in several states, and this is the lowest that a search found in this cell."]}, "run_times": {"this_property": ["r²SCAN+U single point with electric field gradients (30 atoms, 120 k-points, spin-polarised): 56 s on 16 vCPUs (AMD EPYC).", "r²SCAN+U single point (30 atoms, 120 k-points, spin-polarised): 70 s on 16 vCPUs (AMD EPYC).", "Together these used 34 vCPU-minutes."]}}